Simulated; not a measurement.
{"series": "recombinative desorption, as the reaction changes (crystal: Si; face: (001)-2×1; cover of the other sites: none; site: neighbouring atoms of two dimers in one row; site's atoms: Si and C)", "what_changes": "the reaction", "about": "These values are gathered from the members' own records, and the series may have further members that aren't given here. A pair of members is compared in the methods that have both. The methods disagree on it if two put it in opposite orders, each by more than any stated margin, and it's otherwise too close to tell if one is within that margin. Signs are counted likewise. A percentage is null where the mean size is within the margin. Agreement between methods doesn't show that they're right.", "quantities": [{"quantity": "the barrier from the lowest earlier minimum on the surface to the saddle, in eV", "methods_and_checks": ["Plane-wave PAW DFT on slabs in the DFT code, with no zero-point terms. A learned potential proposed the structures, r²SCAN+rVV10 converged them, and any other method is a single point on those. This sort of step missed our check against measurements. Against 6 measured barriers to the desorption of H₂ from Si, Ge and diamond, and of HCl and HBr from Ge, with zero-point terms added and the lowest of our mechanisms for each, r²SCAN+rVV10 was off by 0.33 eV on average (15% of their mean size), and too high in 4. On the same structures the error was 0.34 eV (15%) in HSE06-D3(BJ), 0.43 eV (19%) in rev-vdW-DF2, 0.49 eV (21%) in RPBE. Of 8 differences over 0.3 eV between those cases, r²SCAN+rVV10 had the right sign in 8, and was off by 0.63 eV (39%) on average. Most of the references rest on desorption peaks with an assumed prefactor, and are uncertain by about 15%. The largest misses, on diamond, are each for one mechanism. RPBE has no dispersion term, so can put a state that dispersion binds, as it does a large adsorbed molecule, far too high. The methods' agreement is therefore also counted without it."], "members": [{"member": "Cl* + H* → HCl(g), at neighbouring atoms of two dimers in one row (Si–Cl and C–H)", "note": "Its own record lists a doubt. ", "r²SCAN+rVV10": 2.6, "HSE06-D3(BJ)": 2.62, "rev-vdW-DF2": 2.21, "RPBE": 2.37}, {"member": "H* + H* → H₂(g), at neighbouring atoms of two dimers in one row (Si–H and C–H)", "note": "Its own record lists a doubt.", "r²SCAN+rVV10": 2.88, "HSE06-D3(BJ)": 2.86, "rev-vdW-DF2": 2.47, "RPBE": 2.52}], "agreement": {"margin": 0.03, "all methods but RPBE": {"on_each_member's_sign": {"agree": 2, "disagree": 0}, "on_each_pair's_order": {"agree": 1, "disagree": 0}}, "all methods": {"on_each_member's_sign": {"agree": 2, "disagree": 0}, "on_each_pair's_order": {"agree": 1, "disagree": 0}}, "HSE06-D3(BJ) against r²SCAN+rVV10": {"on_each_member's_sign": {"agree": 2, "disagree": 0}, "on_each_pair's_order": {"agree": 1, "disagree": 0}, "mean_difference": 0.0, "mean_absolute_difference_as_percent_of_the_mean_size": 0.7, "mean_absolute_difference_in_changes_between_members_as_percent_of_their_mean_size": 14.3}, "rev-vdW-DF2 against r²SCAN+rVV10": {"on_each_member's_sign": {"agree": 2, "disagree": 0}, "on_each_pair's_order": {"agree": 1, "disagree": 0}, "mean_difference": -0.4, "mean_absolute_difference_as_percent_of_the_mean_size": 14.6, "mean_absolute_difference_in_changes_between_members_as_percent_of_their_mean_size": 7.1}, "RPBE against r²SCAN+rVV10": {"on_each_member's_sign": {"agree": 2, "disagree": 0}, "on_each_pair's_order": {"agree": 1, "disagree": 0}, "mean_difference": -0.295, "mean_absolute_difference_as_percent_of_the_mean_size": 10.8, "mean_absolute_difference_in_changes_between_members_as_percent_of_their_mean_size": 46.4}}}, {"quantity": "the largest rise on the whole way from the reactants to the products, any desorption included, in eV", "methods_and_checks": ["Plane-wave PAW DFT on slabs in the DFT code, with no zero-point terms. A learned potential proposed the structures, r²SCAN+rVV10 converged them, and any other method is a single point on those. This sort of step missed our check against measurements. Against 6 measured barriers to the desorption of H₂ from Si, Ge and diamond, and of HCl and HBr from Ge, with zero-point terms added and the lowest of our mechanisms for each, r²SCAN+rVV10 was off by 0.33 eV on average (15% of their mean size), and too high in 4. On the same structures the error was 0.34 eV (15%) in HSE06-D3(BJ), 0.43 eV (19%) in rev-vdW-DF2, 0.49 eV (21%) in RPBE. Of 8 differences over 0.3 eV between those cases, r²SCAN+rVV10 had the right sign in 8, and was off by 0.63 eV (39%) on average. Most of the references rest on desorption peaks with an assumed prefactor, and are uncertain by about 15%. The largest misses, on diamond, are each for one mechanism. RPBE has no dispersion term, so can put a state that dispersion binds, as it does a large adsorbed molecule, far too high. The methods' agreement is therefore also counted without it."], "members": [{"member": "Cl* + H* → HCl(g), at neighbouring atoms of two dimers in one row (Si–Cl and C–H)", "note": "Its own record lists a doubt.", "r²SCAN+rVV10": 2.87, "HSE06-D3(BJ)": 2.85, "rev-vdW-DF2": 2.48, "RPBE": 2.37}, {"member": "H* + H* → H₂(g), at neighbouring atoms of two dimers in one row (Si–H and C–H)", "note": "Its own record lists a doubt.", "r²SCAN+rVV10": 2.88, "HSE06-D3(BJ)": 2.86, "rev-vdW-DF2": 2.47, "RPBE": 2.52}], "agreement": {"margin": 0.03, "all methods but RPBE": {"on_each_member's_sign": {"agree": 2, "disagree": 0}, "on_each_pair's_order": {"agree": 0, "disagree": 0, "too_close_to_tell": 1}}, "all methods": {"on_each_member's_sign": {"agree": 2, "disagree": 0}, "on_each_pair's_order": {"agree": 0, "disagree": 0, "too_close_to_tell": 1}}, "HSE06-D3(BJ) against r²SCAN+rVV10": {"on_each_member's_sign": {"agree": 2, "disagree": 0}, "on_each_pair's_order": {"agree": 0, "disagree": 0, "too_close_to_tell": 1}, "mean_difference": -0.02, "mean_absolute_difference_as_percent_of_the_mean_size": 0.7, "mean_absolute_difference_in_changes_between_members_as_percent_of_their_mean_size": null}, "rev-vdW-DF2 against r²SCAN+rVV10": {"on_each_member's_sign": {"agree": 2, "disagree": 0}, "on_each_pair's_order": {"agree": 0, "disagree": 0, "too_close_to_tell": 1}, "mean_difference": -0.4, "mean_absolute_difference_as_percent_of_the_mean_size": 13.9, "mean_absolute_difference_in_changes_between_members_as_percent_of_their_mean_size": null}, "RPBE against r²SCAN+rVV10": {"on_each_member's_sign": {"agree": 2, "disagree": 0}, "on_each_pair's_order": {"agree": 0, "disagree": 0, "too_close_to_tell": 1}, "mean_difference": -0.43, "mean_absolute_difference_as_percent_of_the_mean_size": 15.0, "mean_absolute_difference_in_changes_between_members_as_percent_of_their_mean_size": null}}}, {"quantity": "the reaction energy, in eV", "methods_and_checks": ["Plane-wave PAW DFT on slabs in the DFT code, with no zero-point terms. A learned potential proposed the structures, r²SCAN+rVV10 converged them, and any other method is a single point on those. This sort of step missed our check against measurements. Against 6 measured barriers to the desorption of H₂ from Si, Ge and diamond, and of HCl and HBr from Ge, with zero-point terms added and the lowest of our mechanisms for each, r²SCAN+rVV10 was off by 0.33 eV on average (15% of their mean size), and too high in 4. On the same structures the error was 0.34 eV (15%) in HSE06-D3(BJ), 0.43 eV (19%) in rev-vdW-DF2, 0.49 eV (21%) in RPBE. Of 8 differences over 0.3 eV between those cases, r²SCAN+rVV10 had the right sign in 8, and was off by 0.63 eV (39%) on average. Most of the references rest on desorption peaks with an assumed prefactor, and are uncertain by about 15%. The largest misses, on diamond, are each for one mechanism. RPBE has no dispersion term, so can put a state that dispersion binds, as it does a large adsorbed molecule, far too high. The methods' agreement is therefore also counted without it."], "members": [{"member": "Cl* + H* → HCl(g), at neighbouring atoms of two dimers in one row (Si–Cl and C–H)", "note": "Its own record lists a doubt.", "r²SCAN+rVV10": 2.87, "HSE06-D3(BJ)": 2.85, "rev-vdW-DF2": 2.48, "RPBE": 2.21}, {"member": "H* + H* → H₂(g), at neighbouring atoms of two dimers in one row (Si–H and C–H)", "note": "Its own record lists a doubt.", "r²SCAN+rVV10": 2.01, "HSE06-D3(BJ)": 2.01, "rev-vdW-DF2": 1.62, "RPBE": 1.53}], "agreement": {"margin": 0.03, "all methods but RPBE": {"on_each_member's_sign": {"agree": 2, "disagree": 0}, "on_each_pair's_order": {"agree": 1, "disagree": 0}}, "all methods": {"on_each_member's_sign": {"agree": 2, "disagree": 0}, "on_each_pair's_order": {"agree": 1, "disagree": 0}}, "HSE06-D3(BJ) against r²SCAN+rVV10": {"on_each_member's_sign": {"agree": 2, "disagree": 0}, "on_each_pair's_order": {"agree": 1, "disagree": 0}, "mean_difference": -0.01, "mean_absolute_difference_as_percent_of_the_mean_size": 0.4, "mean_absolute_difference_in_changes_between_members_as_percent_of_their_mean_size": 2.3}, "rev-vdW-DF2 against r²SCAN+rVV10": {"on_each_member's_sign": {"agree": 2, "disagree": 0}, "on_each_pair's_order": {"agree": 1, "disagree": 0}, "mean_difference": -0.39, "mean_absolute_difference_as_percent_of_the_mean_size": 16.0, "mean_absolute_difference_in_changes_between_members_as_percent_of_their_mean_size": 0.0}, "RPBE against r²SCAN+rVV10": {"on_each_member's_sign": {"agree": 2, "disagree": 0}, "on_each_pair's_order": {"agree": 1, "disagree": 0}, "mean_difference": -0.57, "mean_absolute_difference_as_percent_of_the_mean_size": 23.4, "mean_absolute_difference_in_changes_between_members_as_percent_of_their_mean_size": 20.9}}}]}